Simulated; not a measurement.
{"formula": "Ti6BeSb2", "space_group": "P-62m", "property": "orbital make-up of the electronic states", "method": {"name": "r²SCAN, with Löwdin's projections of the states", "program": "our DFT code", "known_error": "In our tests on 61 crystals, our DFT code and VASP agreed within 0.05 eV on a centre and 1 point on a share nine times in ten, but another choice of orbitals often changes a share by 10 to 60% of itself, and typically moves a centre by 0.1 eV, or by 0.3 for an early metal's d and 0.7 for a metal's p."}, "notes": ["Our DFT code projects the states on free atoms' orbitals, made orthogonal by Löwdin's method, and our own script averages over energy, so counts and shares are approximate.", "A shell's centre is the mean energy of the middle 80% of its filled states, over all its element's atoms, and its marks are the means around their 10% and 90% points. Its count includes its share of the bonds, so a formally empty shell has one too.", "Energies are from the Fermi level, and states are counted down to −17 eV. A shell may have gaps between its marks, so its centre is a mean and needn't be a level. Weight in a distant band can pull a mark far out, and the centre too.", "Densities of states are of both spins, and are converged to about 5%, except beside narrow peaks and in dips. Those at the Fermi level are averaged over about 0.1 eV, so beside a steep edge they take in its tail.", "The rest of the states lies in shells that aren't named, such as most elements' outer s, or in no orbital, as between the atoms. Most metals' empty p shells aren't projected on, so their neighbours' counts and shares take in part of that weight.", "These states are calculated without spin–orbit coupling, which would split Sb 5p."], "values": {"filled_shells": {"Ti 3d": {"electrons_per_atom": 2.9, "centre_eV": -1.28, "lower_mark_eV": -3.8, "upper_mark_eV": -0.3}, "Sb 5s": {"electrons_per_atom": 1.5, "centre_eV": -10.39, "lower_mark_eV": -11.2, "upper_mark_eV": -7.6}, "Sb 5p": {"electrons_per_atom": 3.8, "centre_eV": -3.74, "lower_mark_eV": -5.4, "upper_mark_eV": -1.7}}, "states_at_the_fermi_level_per_eV_per_atom": 0.59, "mean_states_per_eV_per_atom_in_ranges_from_the_fermi_level": {"−1.5 to 0 eV": 1.06, "−0.3 to 0 eV": 0.67, "0 to 0.3 eV": 0.5, "0 to 1.5 eV": 0.83}, "shares_at_the_fermi_level_percent": {"Ti 3d": 93, "Sb 5p": 2, "the rest": 5}, "states_at_the_fermi_level_per_eV_per_atom_of_its_element": {"Ti 3d": 0.82, "Sb 5s": 0.003, "Sb 5p": 0.054}}, "structure": {"cell": {"a": 7.092, "c": 3.569}, "sites": [["Ti", "3f", 0.3863, 0, 0], ["Ti", "3g", 0.771, 0, 0.5], ["Be", "1a", 0, 0, 0], ["Sb", "2d", "1/3", "2/3", 0.5]], "relaxed_in": "r²SCAN", "starting_structure": "a calculated one from the Open Quantum Materials Database"}, "ground_state": {"method": "r²SCAN", "program": "our DFT code", "energy_above_hull_meV_per_atom": 0, "magnetic_order": "none"}, "notes_on_the_results": {"notes": ["Within 1.5 eV of the Fermi level the density of states, per eV and atom and averaged over about 0.1 eV, is highest (1.97) at −0.75 eV. It stays above half of that from −1.08 to −0.43 eV. Within 1.5 eV of the Fermi level it is lowest (0.31) at +0.40 eV."]}, "run_times": {"this_property": ["Our DFT code, r²SCAN single point with density of states (9 atoms, 360 k-points, 2,178-point k-mesh for the density of states): 28 s on 16 vCPUs (Intel Xeon)."]}}